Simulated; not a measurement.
{"formula": "Ag2FeSiS4", "space_group": "Pc", "property": "spontaneous polarisation and its reversal", "method": {"name": "r²SCAN, by the Berry phase along a path from a relaxed non-polar structure, at 0 K", "program": "The DFT code, with our own scripts for that structure, the path, the branch and the barrier", "known_error": "The error of these figures isn't known, since our tests against measurement counted no such run."}, "notes": ["Of six far references that were found, DFT was given only the two that a learned potential, PET-OMat, chose after relaxing each itself. No value here is the potential's.", "References were sought only in the cell of the crystal's magnetic order. An antipolar order that needs a larger cell wasn't tried, and could lie far lower, even below the crystal.", "The search can miss a real ferroelectric, as in our tests it did NaNO₂, which reverses by turning its groups.", "The remaining notes are on the crystal's structure and ground state.", "r²SCAN can choose the wrong magnetic order, or give one to a crystal that really has none."], "caution": "Some of these results are doubtful; see the notes after them.", "structure": {"cell": {"a": 6.437, "b": 6.606, "c": 10.09, "beta": 129.03}, "sites": [["Ag", "2a", 0, 0.1491, 0], ["Ag", "2a", 0.2367, 0.3215, 0.7456], ["Fe", "2a", 0.7462, 0.3177, 0.2402], ["Si", "2a", 0.5014, 0.1857, 0.4941], ["S", "2a", 0.153, 0.1982, 0.4773], ["S", "2a", 0.4119, 0.3169, 0.2699], ["S", "2a", 0.6131, 0.1238, 0.0068], ["S", "2a", 0.8217, 0.3407, 0.7207]], "relaxed_in": "r²SCAN", "starting_structure": "a calculated one from the Materials Project"}, "values": {"spontaneous_polarisation_μC_per_cm2": null, "switching_barrier_upper_bound_meV_per_atom": null, "polar_well_depth_upper_bound_meV_per_atom": null, "ideal_switching_field_upper_bound_MV_per_cm": null}, "ground_state": {"method": "r²SCAN", "program": "dft", "energy_above_hull_meV_per_atom": 6, "magnetic_order": "antiferromagnetic"}, "notes_on_the_results": {"notes": ["This run failed a check, so its figures are only in these notes, as calculated, and aren't given as values. The route that was found is so long and so high that it says little of the crystal's own polarisation.", "The polarisation came out as 15.9 μC/cm², along [−1 0 0.01]. The polarisation is the change from the reference, a non-polar structure halfway to the reversed crystal, on the one branch that the Berry phase follows over 18 points of a path from there to the crystal, which are interpolated and not relaxed. It is the charge that this route carries, and one that moves other atoms, or turns whole molecules, can give another size or the opposite sign.", "Relaxed with its symmetry held, the reference has space group P2/c, and came out 213 meV per atom above the crystal.", "With its own axes and origin, it has a = 6.383 Å, b = 6.647 Å, c = 9.437 Å and beta = 128.02°, with Ag at 2a (0, 0, 0), Ag at 2f (0.5, 0.4585, 0.25), Fe at 2d (0.5, 0, 0), Si at 2e (0, 0.485, 0.25), S at 2e (0, 0.7936, 0.25), S at 2f (0.5, 0.091, 0.25) and S at 4g (0.2573, 0.3196, 0.4802).", "From the reference to the crystal, the crystal's sites move along the polarisation by Ag1 +0.84, Ag2 −0.71, Fe −0.80, Si +0.80, S1 −0.29, S2 +0.11, S3 +0.16 and S4 +0.02 Å, measured from the mean of the S atoms. The largest shift in any direction is 1.52 Å, of Ag.", "Barrier to reversal: at most 272 meV per atom, at 44% of the way from the crystal to the reference. The points between the two are interpolated and not relaxed, so the hump may be far smaller or absent on a better path, and another route could be easier. Without the hump, the barrier would be the reference's own height.", "No switching field is given, since the polarisation, as interpolated over 16 even steps, grows only slowly along part of the path, or falls there.", "The path has a gap at every point that was calculated, and the reference's is 0.80 eV.", "Another reference, in space group P2/c, lies 72.3 meV per atom above the crystal. It gives no polarisation, since the electrons' state and its Berry phase couldn't be followed smoothly to it.", "The lowest reference did relax, but we give no depth for the polar well where a calculation on its route failed or is in doubt.", "The search found only far references, which take a large shear, or a shift of over 1.2 Å for some atom or 0.56 Å as a root mean square. A real crystal may well not switch by so long a route.", "The remaining notes are on the crystal's structure and ground state.", "Without a U, the gap in r²SCAN of a compound with moments on an open d shell can be several times too narrow."]}, "run_times": {"this_property": ["The learned potential PET-OMat, screening of polarisation-switching paths (32 atoms, 6 paths): 66 s on 4 vCPUs (AMD EPYC).", "r²SCAN relaxation, 5 runs (32 atoms, spin-polarised): from 26 s (32 k-points, 2 steps) to 2.3 min (32 k-points, 13 steps) on 16 vCPUs (AMD EPYC), summing to 6.6 min.", "r²SCAN single point (32 atoms, 72 k-points, spin-polarised): 45 s on 16 vCPUs (AMD EPYC).", "r²SCAN single point with band energies, 5 runs (32 atoms, spin-polarised): from 49 s (72 k-points, bands at 11 k-points) to 2.0 min (72 k-points, bands at 92 k-points) on 16 vCPUs, summing to 6.8 min.", "r²SCAN single point with Berry-phase polarisation, 39 runs (32 atoms, 36 k-points, spin-polarised): 3.0 to 6.8 min each on 16 vCPUs, summing to 3.0 h.", "Together these used 52 vCPU-hours."]}}